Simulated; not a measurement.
{"formula": "Sc2AgAu", "space_group": "Fm-3m", "property": "Bader charges", "method": {"name": "r²SCAN, with Bader's analysis of the density", "program": "our DFT code", "known_error": "In our tests on over 100 crystals, our DFT code's and VASP's mean charges of an element differed by 0.01 e in the median, and by about 0.3 e at most, in perchlorates, where our DFT code's match a calculation with all the electrons."}, "notes": ["A Bader charge is not an oxidation state: in a salt it's usually smaller, and in an alloy it also counts how the atoms share the space.", "Our own script averages the atoms' charges, and gives any maximum of the density on a bond between two like atoms of a non-metal or metalloid to those atoms.", "Electrons between the atoms, as in an electride, count as an atom's unless the density has a maximum there.", "The values leave out spin–orbit coupling."], "structure": {"cell": {"a": 6.789}, "sites": [["Sc", "8c", 0.25, 0.25, 0.25], ["Ag", "4a", 0, 0, 0], ["Au", "4b", 0.5, 0.5, 0.5]], "relaxed_in": "r²SCAN", "starting_structure": "a calculated one from the Open Quantum Materials Database"}, "values": {"mean_charges_e": {"Sc": 1.61, "Ag": -1.23, "Au": -1.99}, "mean_basin_volumes_Å3": {"Sc": 11.5, "Ag": 25.1, "Au": 30.2}}, "ground_state": {"method": "r²SCAN", "program": "our DFT code", "energy_above_hull_meV_per_atom": 14, "magnetic_order": "none"}, "run_times": {"this_property": ["Our DFT code, r²SCAN single point with Bader charges (4 atoms, 14×14×14 k-mesh): 10 s on 4 vCPUs (AMD EPYC)."]}}